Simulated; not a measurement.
{"material": "amorphous SiO₂/largely crystalline HfO₂ with an oxide layer of 50% Dy and 50% Ge", "family": "dipole layers between amorphous silica and largely crystalline hafnia", "design": {"dopant": "Ge", "codopant": "Dy", "share": 50}, "added_cations_1e14_per_cm2": {"Dy": 3.63, "Ge": 3.63}, "method": "Learned potentials made this structure. NEP89 quenched the two films, and PET-MAD relaxed them, and then, with every mass set to 25 u, melted the middle of the stack at 5000 K, held it at 3200 K for 4.5 ps, cooled it to 1400 K in 9 ps and then to 100 K, and relaxed it. r²SCAN in our DFT code at 500 eV (PAW, Γ point, dipole correction) then relaxed it for up to 12 steps, towards 0.12 eV/Å. Atoms tagged 0 stayed where the potentials put them, and those tagged 2 moved as one body. The undoped stacks' and crystalline oxides' values were calculated beforehand in our DFT code, with the same PAW files. A threshold shift is the vacuum step of a blank, which is the same stack with a layer of HfO₂, less this stack's. The learned potential is poor for open 4f shells, so it melted Y in place of Dy, and only the DFT relaxation tells the two apart. There Dy is trivalent, with its 4f electrons held in the core, so their levels are left out of the gap.", "check_against_measurements": "This method missed its check: for six elements, differences between mean shifts were 0.32 V off, where 0.25 was allowed and predicting no change gives 0.44. That supports a large change's direction, and not its size. The other quantities are unchecked. Measured with Dy alone, in other stacks: about −0.25 V from a 1 nm cap, of which an unknown share reached the interface (Van Elshocht et al., Journal of Vacuum Science and Technology B 27, 209, 2009). No measured shift was compared for Ge.", "limits": "There is no silicon channel, gate metal or fixed charge, and the layer was put at the interface by hand. The potentials have no explicit long-range electrostatics. PET-MAD's energies favour large dipoles more than r²SCAN's do, so it probably exaggerates differences between layers. The slab's free faces can set its gap. The melt's height is fixed by an assumed volume for each oxide, which the added thickness mostly repeats.", "note": "This is one small glass. Its step scatters from glass to glass by 0.6 to 1.2 V, depending on the layer, so only the mean of many is a prediction. A state's shares are as our DFT code divides it among the atoms, and another division would give other shares.", "caution": "Some of these results are doubtful; see the notes after them.", "zero_of_the_shifts": "The blank only adds HfO₂ to HfO₂, which should shift nothing, yet its vacuum step lies 0.26 ± 0.05 V from that of the stack with no layer, for an unknown cause. So the zero of these shifts is unsure by about that much, and those from the blank were mostly more negative than the measured ones. This layer's mean shift is negative from the blank and positive from the stack with no layer, so the calculation doesn't show which way it moves a threshold.", "threshold_shift_of_all_cells_V": {"mean": -0.188, "standard_error": 0.068, "cells": 127, "mean_from_the_stack_with_no_layer": 0.074}, "r2SCAN": {"vacuum_step_hafnia_less_silica_eV": -1.702, "slab_gap_eV": 3.656, "highest_filled_state_shares": {"O": 0.94, "Si": 0.04, "Hf": 0.0, "Dy": 0.02, "Ge": 0.0}, "lowest_empty_state_shares": {"O": 0.58, "Si": 0.0, "Hf": 0.08, "Dy": 0.06, "Ge": 0.27}, "threshold_shift_V": 0.906, "largest_force_left_eV_per_angstrom": 0.061, "dopants": {"Dy": {"effective_coordination_number": 3.82, "oxygen_bond_angstrom": 2.14, "share_of_its_oxygens_on_Si": 0.43, "share_of_its_oxygens_on_Hf": 0.29}, "Ge": {"effective_coordination_number": 4.1, "oxygen_bond_angstrom": 1.767, "share_of_its_oxygens_on_Si": 0.0, "share_of_its_oxygens_on_Hf": 0.64}}, "Si_O_Si_bridges": 45, "oxygens_on_one_Si": 6, "O_O_bonds": 0}, "structure_from_the_learned_potentials": {"cell_angstrom": [10.5, 10.5, 29.0], "elements": "O Si O O Si O O O Si O O O Si Si O O Si O O Si Si Si O O O O O O O Si Si O O Si O Si Si O Si O O O O O O O Si O O Si O Si O Si O Si O O O Si O O O Si O O Si Si O O O O O O Hf O O Hf O Hf O Hf O O Hf O O O O O O Hf O O Hf Hf O O Hf O Hf O O O O O O Hf Hf Hf O Hf O Hf Hf O Hf O O O O Hf O O O Hf Hf O O Hf O O O Hf O O Hf O O O Hf O O O Dy Ge O O O Ge O Dy O O Ge O O O Dy O Ge O Dy O O O", "tags": "1110100111100111100000000110110111001101000010001111101001101001000010112221222212112121221121211111221121111122211211221122122112221211122212211111111111111111111111", "positions_angstrom": [[0.733, 9.243, 11.827], [10.22, 10.369, 11.175], [5.943, 6.157, 9.018], [5.727, 4.44, 7.233], [3.927, 8.222, 11.589], [9.86, 3.636, 5.834], [4.069, 10.345, 7.572], [7.63, 7.583, 10.259], [2.016, 3.111, 13.074], [6.895, 3.945, 9.64], [5.006, 7.573, 12.608], [3.89, 1.062, 5.23], [5.192, 7.603, 6.018], [6.225, 1.161, 10.848], [0.873, 4.951, 9.926], [3.216, 5.774, 9.06], [1.638, 6.14, 9.143], [2.062, 2.992, 5.582], [9.553, 6.292, 5.992], [6.739, 4.906, 8.391], [4.602, 10.347, 6.027], [10.162, 10.208, 6.46], [0.714, 2.523, 7.77], [4.682, 3.587, 5.146], [3.867, 2.398, 7.488], [8.002, 8.859, 13.299], [2.385, 1.693, 12.25], [0.279, 1.008, 5.662], [9.028, 2.478, 9.133], [8.405, 8.556, 9.292], [3.622, 2.554, 5.869], [1.35, 7.552, 9.901], [4.909, 1.536, 11.747], [7.819, 10.356, 12.779], [6.201, 0.14, 6.194], [4.479, 6.776, 8.861], [1.094, 7.702, 11.494], [0.374, 1.079, 10.265], [4.22, 1.172, 8.514], [3.179, 1.092, 9.762], [7.399, 4.626, 5.258], [4.439, 8.884, 5.32], [8.222, 4.952, 7.705], [5.248, 6.187, 5.223], [5.691, 1.208, 9.286], [1.017, 6.368, 7.699], [5.783, 4.693, 5.641], [9.318, 7.638, 8.327], [6.983, 5.56, 13.57], [0.078, 4.912, 11.34], [3.594, 9.809, 11.733], [3.45, 0.899, 11.362], [9.302, 0.469, 12.367], [8.778, 4.847, 6.158], [6.84, 10.255, 11.393], [7.301, 9.563, 6.697], [8.658, 9.953, 5.918], [0.793, 3.882, 12.309], [2.587, 7.385, 12.099], [10.303, 7.266, 7.083], [7.428, 2.188, 11.223], [10.142, 0.188, 8.014], [4.367, 7.405, 7.388], [8.192, 3.246, 10.285], [7.586, 9.566, 8.3], [0.325, 8.695, 6.429], [10.347, 1.604, 8.781], [0.586, 2.57, 6.154], [9.06, 4.366, 11.084], [6.732, 8.081, 6.295], [9.319, 9.504, 10.201], [4.328, 7.903, 10.046], [8.737, 9.397, 21.84], [5.238, 6.674, 22.039], [1.739, 8.149, 23.425], [6.96, 8.027, 20.03], [3.48, 1.753, 23.849], [10.485, 0.312, 22.319], [5.231, 4.145, 21.843], [10.485, 5.561, 22.326], [5.256, 5.292, 18.415], [5.24, 8.148, 23.43], [3.483, 5.286, 20.164], [5.158, 2.884, 17.761], [6.986, 0.31, 22.326], [5.281, 7.767, 18.124], [6.984, 1.75, 23.854], [6.935, 2.764, 19.876], [10.488, 9.444, 23.792], [1.736, 6.674, 22.037], [5.701, 3.63, 15.117], [8.751, 3.996, 19.758], [1.735, 1.425, 22.033], [8.734, 0.155, 18.401], [8.732, 2.897, 23.43], [1.782, 9.197, 19.613], [3.442, 0.035, 20.06], [3.431, 7.986, 19.865], [7.011, 1.249, 18.552], [3.261, 4.124, 13.172], [1.732, 2.896, 23.426], [6.991, 9.444, 23.802], [1.707, 5.427, 18.326], [7.026, 5.315, 20.198], [3.488, 7.004, 23.849], [5.288, 0.206, 18.291], [1.713, 2.565, 18.123], [5.194, 3.87, 19.835], [0.022, 1.341, 18.558], [3.484, 6.55, 18.391], [10.484, 1.749, 23.85], [3.486, 5.561, 22.324], [8.737, 6.675, 22.038], [3.446, 1.325, 18.294], [1.726, 3.954, 19.698], [8.735, 1.427, 22.037], [10.369, 6.531, 18.318], [0.094, 8.039, 19.698], [3.49, 9.446, 23.8], [10.489, 7.002, 23.853], [10.452, 5.271, 20.187], [8.747, 9.135, 19.724], [5.243, 9.395, 21.844], [5.236, 1.423, 22.04], [3.543, 2.738, 19.842], [8.739, 8.148, 23.427], [6.985, 5.56, 22.327], [8.739, 5.33, 18.277], [0.038, 6.755, 16.369], [3.485, 0.311, 22.323], [6.976, 4.192, 23.804], [1.742, 9.396, 21.839], [7.186, 1.441, 16.435], [5.232, 2.898, 23.428], [6.968, 0.008, 20.203], [0.077, 0.028, 20.17], [5.22, 9.153, 19.688], [8.726, 4.147, 21.846], [6.99, 7.0, 23.854], [1.732, 4.145, 21.843], [7.017, 6.629, 18.545], [10.478, 4.192, 23.8], [3.481, 4.196, 23.8], [8.734, 2.699, 18.044], [7.181, 7.288, 12.254], [5.214, 4.413, 16.768], [7.01, 0.794, 13.793], [1.685, 0.097, 18.082], [10.149, 1.396, 16.412], [7.235, 4.628, 14.943], [3.651, 1.06, 16.239], [1.57, 0.808, 15.569], [3.906, 5.454, 16.31], [1.488, 2.574, 14.464], [8.707, 2.309, 16.276], [8.645, 3.601, 15.103], [8.608, 7.828, 18.153], [0.884, 9.359, 15.33], [5.494, 1.441, 15.051], [0.059, 6.481, 11.917], [1.33, 7.838, 15.941], [6.78, 5.397, 16.489], [3.862, 5.958, 14.012], [10.446, 2.778, 19.96], [2.484, 7.163, 14.886], [2.046, 7.943, 17.698]]}, "structure_after_r2SCAN": {"cell_angstrom": [10.5, 10.5, 29.0], "elements": "O Si O O Si O O O Si O O O Si Si O O Si O O Si Si Si O O O O O O O Si Si O O Si O Si Si O Si O O O O O O O Si O O Si O Si O Si O Si O O O Si O O O Si O O Si Si O O O O O O Hf O O Hf O Hf O Hf O O Hf O O O O O O Hf O O Hf Hf O O Hf O Hf O O O O O O Hf Hf Hf O Hf O Hf Hf O Hf O O O O Hf O O O Hf Hf O O Hf O O O Hf O O Hf O O O Hf O O O Dy Ge O O O Ge O Dy O O Ge O O O Dy O Ge O Dy O O O", "tags": "1110100111100111100000000110110111001101000010001111101001101001000010112221222212112121221121211111221121111122211211221122122112221211122212211111111111111111111111", "positions_angstrom": [[0.728, 9.248, 11.823], [10.208, 10.366, 11.172], [5.938, 6.151, 9.024], [5.727, 4.44, 7.233], [3.935, 8.254, 11.588], [9.86, 3.636, 5.834], [4.069, 10.345, 7.572], [7.626, 7.571, 10.244], [2.081, 3.192, 13.06], [6.905, 3.954, 9.646], [5.036, 7.602, 12.591], [3.89, 1.062, 5.23], [5.192, 7.603, 6.018], [6.238, 1.175, 10.822], [0.887, 4.948, 9.944], [3.218, 5.771, 9.059], [1.64, 6.136, 9.146], [2.062, 2.992, 5.582], [9.553, 6.292, 5.992], [6.739, 4.906, 8.391], [4.602, 10.347, 6.027], [10.162, 10.208, 6.46], [0.714, 2.523, 7.77], [4.682, 3.587, 5.146], [3.867, 2.398, 7.488], [7.999, 8.817, 13.244], [2.432, 1.781, 12.226], [0.279, 1.008, 5.662], [9.037, 2.491, 9.129], [8.402, 8.553, 9.287], [3.622, 2.554, 5.869], [1.36, 7.542, 9.916], [4.932, 1.576, 11.707], [7.803, 10.325, 12.758], [6.201, 0.14, 6.194], [4.479, 6.776, 8.861], [1.107, 7.709, 11.506], [0.366, 1.077, 10.268], [4.22, 1.172, 8.514], [3.18, 1.097, 9.756], [7.399, 4.626, 5.258], [4.439, 8.884, 5.32], [8.222, 4.952, 7.705], [5.248, 6.187, 5.223], [5.701, 1.218, 9.261], [1.017, 6.368, 7.699], [5.783, 4.693, 5.641], [9.318, 7.638, 8.327], [6.927, 5.558, 13.645], [0.092, 4.913, 11.357], [3.609, 9.845, 11.73], [3.475, 0.94, 11.354], [9.282, 0.455, 12.363], [8.778, 4.847, 6.158], [6.833, 10.264, 11.372], [7.301, 9.563, 6.697], [8.658, 9.953, 5.918], [0.773, 3.876, 12.347], [2.597, 7.434, 12.133], [10.303, 7.266, 7.083], [7.448, 2.189, 11.214], [10.142, 0.188, 8.014], [4.367, 7.405, 7.388], [8.205, 3.257, 10.284], [7.586, 9.566, 8.3], [0.325, 8.695, 6.429], [10.347, 1.604, 8.781], [0.586, 2.57, 6.154], [9.066, 4.382, 11.092], [6.732, 8.081, 6.295], [9.313, 9.497, 10.197], [4.319, 7.905, 10.047], [8.948, 9.425, 21.931], [5.449, 6.703, 22.13], [1.95, 8.177, 23.516], [7.173, 8.063, 20.111], [3.691, 1.781, 23.94], [10.695, 0.34, 22.41], [5.442, 4.173, 21.934], [10.696, 5.589, 22.417], [5.452, 5.334, 18.481], [5.451, 8.176, 23.521], [3.702, 5.33, 20.252], [5.376, 2.907, 17.863], [7.197, 0.339, 22.417], [5.493, 7.817, 18.21], [7.194, 1.778, 23.945], [7.137, 2.805, 19.988], [10.699, 9.472, 23.883], [1.947, 6.702, 22.128], [5.844, 3.562, 15.219], [8.951, 4.055, 19.843], [1.945, 1.453, 22.124], [8.952, 0.215, 18.51], [8.943, 2.925, 23.521], [1.995, 9.235, 19.705], [3.663, 0.07, 20.158], [3.65, 8.023, 19.965], [7.221, 1.302, 18.661], [3.258, 4.287, 13.099], [1.943, 2.924, 23.517], [7.202, 9.472, 23.893], [1.919, 5.492, 18.428], [7.224, 5.362, 20.278], [3.698, 7.032, 23.94], [5.504, 0.248, 18.374], [1.927, 2.628, 18.238], [5.402, 3.922, 19.922], [0.232, 1.392, 18.665], [3.692, 6.605, 18.473], [10.695, 1.778, 23.941], [3.696, 5.589, 22.415], [8.948, 6.703, 22.129], [3.639, 1.364, 18.417], [1.931, 4.01, 19.788], [8.946, 1.456, 22.128], [10.569, 6.586, 18.373], [0.308, 8.084, 19.766], [3.701, 9.475, 23.892], [10.7, 7.03, 23.944], [10.656, 5.319, 20.27], [8.964, 9.178, 19.808], [5.454, 9.423, 21.935], [5.447, 1.452, 22.131], [3.759, 2.785, 19.95], [8.95, 8.176, 23.518], [7.196, 5.588, 22.418], [8.946, 5.381, 18.348], [0.314, 6.839, 16.441], [3.696, 0.339, 22.414], [7.186, 4.221, 23.895], [1.953, 9.424, 21.93], [7.441, 1.433, 16.532], [5.443, 2.927, 23.52], [7.176, 0.043, 20.292], [0.281, 0.063, 20.271], [5.432, 9.193, 19.772], [8.937, 4.175, 21.937], [7.2, 7.029, 23.946], [1.943, 4.174, 21.934], [7.221, 6.676, 18.626], [10.688, 4.221, 23.891], [3.692, 4.224, 23.892], [8.895, 2.772, 18.138], [7.183, 7.23, 12.231], [5.388, 4.425, 16.845], [6.999, 0.725, 13.814], [1.881, 0.159, 18.203], [10.374, 1.52, 16.533], [7.33, 4.604, 14.973], [3.804, 1.094, 16.381], [1.762, 0.922, 15.652], [4.081, 5.45, 16.361], [1.682, 2.652, 14.495], [8.908, 2.387, 16.375], [8.773, 3.614, 15.142], [8.815, 7.879, 18.237], [1.087, 9.457, 15.428], [5.69, 1.373, 15.28], [0.083, 6.479, 11.936], [1.591, 7.952, 16.028], [6.962, 5.363, 16.546], [4.018, 6.01, 14.042], [10.636, 2.828, 20.052], [2.838, 7.359, 15.029], [2.288, 8.033, 17.797]]}, "notes_on_the_results": {"known_limit": "Where our DFT code holds a lanthanide's 4f shell in the core, it uses pslibrary's PAW files with an added f projector. That projector was set by agreement with VASP, so a repeat in VASP isn't wholly independent. "}, "run_times": ["melt and quench of 2 cells with the learned potential PET-MAD, 64 runs (166 atoms): 1,964 to 5,375 s each on 4 vCPUs (AMD EPYC, Intel Xeon).", "r²SCAN relaxation in our DFT code, 128 runs (166 atoms): 105 to 1,311 s each on 16 vCPUs (AMD EPYC, Intel Xeon).", "HSE06 single point in our DFT code, 4 runs (166 atoms): 472 to 553 s each on 16 vCPUs (AMD EPYC)."]}